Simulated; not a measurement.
{"material": "amorphous Nb₀.₇La₀.₃O₂.₂ on AlGaAs₂", "family": "amorphous insulators on silicon, germanium and other cubic channels", "design": {"channel": "AlGaAs2", "host": "Nb", "guest": "La", "share": 0.3, "nitrogen": 0}, "what": "one cell of amorphous Nb₀.₇La₀.₃O₂.₂", "formula": "La9Nb21O66", "method": "Quenched from the melt with the learned potential PET-MAD, which also gave the vibrations, and relaxed with its cell in r²SCAN (our DFT code). The gap with vibrations is from one snapshot, so its difference from the gap at rest is noisy. A gap is at Γ. It passes over one filled level for every 20 anions, and up to as many empty ones that are spread over fewer than ten atoms. The number of empty levels that are passed over is 1 in r²SCAN, 1 in HSE06, and in dielectric-dependent PBE0 1 at rest and 0 in the snapshot. So those four gaps may not all end on the same level. With no empty level passed over in each, and the same filled ones, the gaps would be 3.47, 4.54, 5.08 and 4.65 eV. Our DFT code is version 0.2.0, and VASP is version 6.6.1, in our patched build r10. PET-MAD gives forces in two ways, as the gradient of its energy and by a quicker direct prediction, which needn't agree with it. This cell was quenched with the gradient, and the glasses in the method's own check against measurements with the direct forces. The optical permittivity is from r²SCAN in VASP.", "check_against_measurements": {"summary": "This method failed its check, against internal photoemission from one group on 12 channels and photoemission from seven groups on silicon. Between channels, a change in the insulator's conduction edge over the channel's valence edge was 0.68 eV off (root mean square), where 0.5 was allowed and predicting no change gives 0.70. A change of insulator was 0.69 eV off for electrons, against 0.64, and 0.87 for holes, against 0.92. Without silica, both were about twice as far off as predicting no change. Against internal photoemission, the conduction edges of insulators other than silica lay 0.5 eV too low on silicon, on average, and 0.5 eV too high on germanium. Barriers for holes were 0.7 eV too high on average, and Al₂O₃'s and HfO₂'s on silicon 0.9 to 2.3 eV too high. Nine of the alloy channels weren't compared, SiGe among them. The channel's gap, which the barrier for electrons subtracts, is unchecked, as are the density, the permittivity and the bonds.", "properties": {}}, "caveats": ["By our own rule, a cell is partly crystallised if its cations' strongest Bragg peak is over half a perfect crystal's. Glassy ones have 0.15 to 0.4 of it, and some lie between.", "The hybrid's gaps of these glasses can miss those of real films by about 2 eV either way. Silica's is 9.9 eV against a measured 8.9 (Afanas'ev and Stesmans, 2000)."], "quench_ps": 13.8, "partly_crystallised": false, "density_g_cm3": 5.042, "optical_permittivity_zz": 4.433, "gap_ev": {"r2scan": 3.623, "hse06": 4.671, "dielectric_dependent_pbe0": 5.212, "dielectric_dependent_pbe0_with_vibrations": 4.652}, "cations": {"La": {"anions_around": 7.778, "median_bond_angstrom": 2.563}, "Nb": {"anions_around": 5.762, "median_bond_angstrom": 1.97}}, "largest_force_left_ev_angstrom": 0.039, "structure_from_learned_potential": {"lattice_angstrom": [[11.203, 0.0, 0.0], [0.0, 11.203, 0.0], [0.0, 0.0, 11.203]], "sites_fractional": [["La", 0.2211, 0.3083, 0.0651], ["O", 0.9843, 0.9545, 0.0489], ["O", 0.1376, 0.7469, 0.4008], ["O", 0.7168, 0.6072, 0.6423], ["Nb", 0.3385, 0.0992, 0.8138], ["Nb", 0.1848, 0.2672, 0.4403], ["Nb", 0.4285, 0.316, 0.2818], ["Nb", 0.0236, 0.1167, 0.674], ["O", 0.1093, 0.4943, 0.449], ["O", 0.2895, 0.622, 0.5516], ["O", 0.3386, 0.2424, 0.8934], ["Nb", 0.4227, 0.6243, 0.9512], ["O", 0.8598, 0.1746, 0.6842], ["O", 0.3132, 0.4908, 0.9531], ["O", 0.0908, 0.2474, 0.5849], ["Nb", 0.4246, 0.8971, 0.979], ["Nb", 0.6524, 0.1471, 0.3723], ["O", 0.7444, 0.5329, 0.4077], ["La", 0.6231, 0.7747, 0.2412], ["O", 0.6702, 0.2657, 0.8794], ["O", 0.5039, 0.0311, 0.8929], ["O", 0.6746, 0.5649, 0.1696], ["O", 0.2721, 0.4108, 0.7224], ["O", 0.8197, 0.4789, 0.8339], ["O", 0.4552, 0.6413, 0.1125], ["La", 0.8495, 0.9355, 0.4551], ["O", 0.0486, 0.2855, 0.3387], ["O", 0.0355, 0.1929, 0.105], ["Nb", 0.9298, 0.2267, 0.2357], ["La", 0.269, 0.6754, 0.2194], ["La", 0.7296, 0.6361, 0.9553], ["O", 0.6532, 0.0251, 0.2633], ["O", 0.3021, 0.7754, 0.0076], ["O", 0.8536, 0.3747, 0.2212], ["La", 0.1307, 0.8684, 0.8865], ["La", 0.4717, 0.3678, 0.7674], ["O", 0.1481, 0.5028, 0.149], ["Nb", 0.4088, 0.5359, 0.4491], ["O", 0.7631, 0.0445, 0.9172], ["O", 0.6772, 0.0632, 0.5124], ["Nb", 0.8935, 0.5917, 0.6954], ["O", 0.5493, 0.532, 0.8903], ["O", 0.6337, 0.2798, 0.2257], ["O", 0.8753, 0.703, 0.8094], ["O", 0.4519, 0.1533, 0.7017], ["O", 0.2053, 0.0986, 0.4244], ["Nb", 0.0442, 0.5613, 0.0335], ["O", 0.2905, 0.8872, 0.5179], ["O", 0.8867, 0.5508, 0.0554], ["O", 0.0629, 0.544, 0.6937], ["O", 0.6541, 0.311, 0.6665], ["O", 0.1035, 0.6626, 0.9122], ["Nb", 0.9076, 0.0976, 0.9741], ["O", 0.5408, 0.4362, 0.3577], ["Nb", 0.8007, 0.3187, 0.788], ["Nb", 0.6423, 0.7549, 0.601], ["O", 0.8315, 0.808, 0.2988], ["O", 0.9177, 0.2515, 0.892], ["O", 0.2664, 0.2642, 0.2715], ["O", 0.3206, 0.6491, 0.7946], ["O", 0.7199, 0.3074, 0.4356], ["O", 0.1911, 0.0973, 0.7369], ["O", 0.2852, 0.0109, 0.9667], ["O", 0.0935, 0.434, 0.9225], ["O", 0.1465, 0.768, 0.675], ["Nb", 0.1065, 0.6323, 0.522], ["O", 0.9972, 0.0327, 0.8294], ["Nb", 0.1795, 0.9321, 0.383], ["La", 0.6126, 0.1336, 0.0655], ["Nb", 0.6936, 0.4321, 0.5433], ["O", 0.7225, 0.877, 0.672], ["Nb", 0.933, 0.837, 0.1671], ["O", 0.5248, 0.4896, 0.577], ["O", 0.2727, 0.8941, 0.2619], ["O", 0.5222, 0.7713, 0.9112], ["Nb", 0.1989, 0.5227, 0.8082], ["O", 0.3313, 0.9003, 0.7769], ["O", 0.0237, 0.937, 0.3057], ["Nb", 0.7029, 0.4406, 0.2711], ["O", 0.0505, 0.7234, 0.1394], ["O", 0.0179, 0.9959, 0.5672], ["O", 0.4852, 0.7583, 0.6405], ["O", 0.4855, 0.1834, 0.3759], ["O", 0.4339, 0.292, 0.119], ["O", 0.3407, 0.4863, 0.2991], ["La", 0.6486, 0.0723, 0.7259], ["O", 0.7936, 0.7989, 0.0801], ["O", 0.5072, 0.921, 0.1161], ["Nb", 0.3091, 0.7913, 0.6506], ["O", 0.8451, 0.4224, 0.6254], ["O", 0.6613, 0.8017, 0.4473], ["O", 0.3238, 0.3526, 0.479], ["O", 0.8148, 0.1519, 0.1099], ["O", 0.8498, 0.1262, 0.3455], ["O", 0.4533, 0.675, 0.3767], ["O", 0.9373, 0.6786, 0.5541]]}, "structure_after_r2scan": {"lattice_angstrom": [[11.329, 0.04, 0.132], [0.04, 10.825, -0.014], [0.132, -0.014, 11.435]], "sites_fractional": [["La", 0.2238, 0.2944, 0.0631], ["O", 0.9873, 0.9519, 0.0491], ["O", 0.1377, 0.741, 0.4056], ["O", 0.7253, 0.6074, 0.6429], ["Nb", 0.3411, 0.103, 0.8067], ["Nb", 0.1767, 0.2905, 0.4427], ["Nb", 0.4196, 0.3077, 0.2866], ["Nb", 0.0297, 0.1155, 0.6748], ["O", 0.1161, 0.477, 0.4651], ["O", 0.2932, 0.6207, 0.5518], ["O", 0.3481, 0.248, 0.8886], ["Nb", 0.4221, 0.6212, 0.9533], ["O", 0.8638, 0.1706, 0.6882], ["O", 0.312, 0.4868, 0.9495], ["O", 0.0891, 0.2507, 0.5856], ["Nb", 0.4222, 0.9033, 0.9792], ["Nb", 0.6515, 0.1408, 0.3676], ["O", 0.7316, 0.5404, 0.4045], ["La", 0.6267, 0.7837, 0.2481], ["O", 0.6678, 0.2609, 0.8734], ["O", 0.5022, 0.0337, 0.887], ["O", 0.6742, 0.5672, 0.1669], ["O", 0.2718, 0.4069, 0.7184], ["O", 0.8167, 0.4848, 0.8299], ["O", 0.4472, 0.6325, 0.111], ["La", 0.8542, 0.9345, 0.4598], ["O", 0.038, 0.2795, 0.3417], ["O", 0.0336, 0.1972, 0.1049], ["Nb", 0.9289, 0.227, 0.2353], ["La", 0.2625, 0.6779, 0.2149], ["La", 0.7308, 0.6425, 0.9591], ["O", 0.6508, 0.0102, 0.2647], ["O", 0.3019, 0.7768, 0.0075], ["O", 0.8521, 0.3801, 0.2244], ["La", 0.1322, 0.8714, 0.891], ["La", 0.4733, 0.3777, 0.7573], ["O", 0.1458, 0.4905, 0.1451], ["Nb", 0.4139, 0.5461, 0.443], ["O", 0.7656, 0.0359, 0.9168], ["O", 0.6771, 0.0655, 0.5102], ["Nb", 0.8986, 0.5944, 0.7025], ["O", 0.5525, 0.5301, 0.8919], ["O", 0.6396, 0.2725, 0.2264], ["O", 0.8791, 0.713, 0.8113], ["O", 0.4543, 0.1561, 0.6954], ["O", 0.1967, 0.1073, 0.4227], ["Nb", 0.0441, 0.5511, 0.0327], ["O", 0.2861, 0.8909, 0.521], ["O", 0.8867, 0.5428, 0.0465], ["O", 0.0617, 0.5392, 0.7018], ["O", 0.6587, 0.3145, 0.6662], ["O", 0.1045, 0.6595, 0.9161], ["Nb", 0.9039, 0.0935, 0.9739], ["O", 0.5287, 0.4381, 0.3386], ["Nb", 0.8012, 0.3171, 0.7873], ["Nb", 0.6403, 0.7522, 0.5991], ["O", 0.8356, 0.8049, 0.3039], ["O", 0.9095, 0.255, 0.8954], ["O", 0.2557, 0.2757, 0.2744], ["O", 0.3237, 0.6462, 0.7948], ["O", 0.7121, 0.3095, 0.4323], ["O", 0.1929, 0.1042, 0.7369], ["O", 0.2832, 0.0205, 0.9642], ["O", 0.0988, 0.4227, 0.9217], ["O", 0.1484, 0.7588, 0.6728], ["Nb", 0.1109, 0.6311, 0.5284], ["O", 0.002, 0.0349, 0.8317], ["Nb", 0.1774, 0.9401, 0.3882], ["La", 0.6129, 0.1351, 0.0628], ["Nb", 0.7065, 0.4344, 0.5445], ["O", 0.7201, 0.8741, 0.6714], ["Nb", 0.935, 0.837, 0.1734], ["O", 0.5362, 0.4966, 0.562], ["O", 0.2717, 0.8998, 0.268], ["O", 0.5211, 0.7733, 0.913], ["Nb", 0.2002, 0.5199, 0.8093], ["O", 0.3283, 0.9026, 0.7763], ["O", 0.0252, 0.9376, 0.3068], ["Nb", 0.6978, 0.4416, 0.2709], ["O", 0.0474, 0.7158, 0.1421], ["O", 0.0251, 0.9904, 0.5693], ["O", 0.4827, 0.7607, 0.6367], ["O", 0.4823, 0.1739, 0.3717], ["O", 0.4316, 0.2735, 0.1277], ["O", 0.3279, 0.5011, 0.3098], ["La", 0.6478, 0.0742, 0.725], ["O", 0.7958, 0.8024, 0.0896], ["O", 0.5036, 0.9316, 0.111], ["Nb", 0.3102, 0.7923, 0.6494], ["O", 0.8539, 0.419, 0.6245], ["O", 0.6665, 0.8031, 0.4507], ["O", 0.3284, 0.3489, 0.4742], ["O", 0.8145, 0.1474, 0.1096], ["O", 0.8412, 0.1207, 0.3394], ["O", 0.4593, 0.6893, 0.3748], ["O", 0.9447, 0.6775, 0.5577]]}, "run_times": ["r²SCAN and HSE06 on the channel's crystal in our DFT code (8 atoms): 41 s on 16 vCPUs (AMD EPYC).", "melt and quench of the insulator on the channel with PET-MAD, 10 runs (228 atoms): 443 to 1,061 s each on 16 vCPUs (AMD EPYC, Intel Xeon).", "r²SCAN relaxation of the stack in our DFT code, 10 runs (228 atoms): 332 to 730 s each on 16 vCPUs (Intel Xeon).", "melt, quench and vibrations of the glass with PET-MAD, on its energy's gradient, 6 runs (96 atoms): 3,297 to 3,760 s each on 4 vCPUs (AMD EPYC).", "r²SCAN relaxation of the glass in our DFT code, 6 runs (96 atoms): 187 to 594 s each on 16 vCPUs (AMD EPYC).", "levels of the glass in our DFT code, once with HSE06 and twice with dielectric-dependent PBE0, 6 runs (96 atoms): 246 to 633 s each on 16 vCPUs (AMD EPYC, Intel Xeon)."]}